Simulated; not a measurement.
{"material": "amorphous Ge₁₀Se₆₂Te₂₈", "family": "selector and phase-change alloys", "design": {"base": "Se", "second": "Ge", "second_percent": 10, "third": "Te", "third_percent": 28, "fourth": null, "fourth_percent": 0}, "nominal_atomic_percent": {"Ge": 10.0, "Se": 62.0, "Te": 28.0}, "method": "One cell of this glass, which learned potentials quenched from the melt and DFT then relaxed. One cell's values scatter about the glass's. The melts were cooled under a load, which was chosen to bring six trial glasses near their measured densities. So fast a quench leaves more disorder than a real glass has, and the composition may really crystallise or unmix. VASP then calculated the cells in r²SCAN+rVV10 at one k-point, without spin. A cell counts as relaxed if no force is over 0.15 eV/Å. A learned potential proposes how the ions follow a strain or a field, and directions in which it slides are pinned. That can leave one cell's modulus a fifth too high. The moduli are Voigt's averages, an upper bound. Neighbours are counted within 0.4 Å of the sum of their covalent radii but not across four-membered rings, and their means are over the atoms. The mean bond length averages each kind of bond's median. The formation energy is from the elements' crystals and molecules, whose runs had their own cutoff and k-meshes, with no correction. The electrons' responses are plain r²SCAN's. The spectrum is of independent electrons on a finer mesh, with the empty bands raised by HSE06's shift. Tauc's line is fitted where α is 100,000 to 400,000 per cm. The index is at 1550 nm, from that spectrum alone. The index leaves out the defects' absorption, below the Tauc gap or under 0.25 eV in r²SCAN. A nearly gapless cell's index can be a fifth from the others'.", "check_against_measurements": {"summary": "Against measurements on chalcogenide films and glasses, this method's mean error, and its root-mean-square error in a change, were: density 3% low and 4% (32 cases, and 1 with no value); Young's modulus 14% low and 20% (32 cases); index 7% high and 11% (18 cases); dielectric constant κ 4% high and 24% (8 cases, and 2 with no value); Tauc gap 22% low and 29% (27 cases). Over amorphous materials of all sorts, they were 1% high and 2% for 50 bond lengths, and 1% high and 13% for 53 coordination numbers. Between like materials the Tauc gap did no better than predicting no change. There were too few cases to judge dielectric constant κ. No formation energy or thermal conductivity was compared.", "properties": {"density": {"bar": "met", "least_change_taken_as_resolved": "10%"}, "Young's modulus": {"bar": "missed, with an error in a change of 20%, against a bar of 13% and 44% for predicting no change", "least_change_taken_as_resolved": "22%"}, "refractive index": {"bar": "missed, with an error in a change of 11%, against a bar of 3.5% and 22% for predicting no change", "least_change_taken_as_resolved": "13%"}, "mean bond length": {"bar": "missed, with an error in a change of 2.7% among films, against a bar of 2% and 22% for predicting no change", "least_change_taken_as_resolved": "4%"}, "mean coordination number": {"bar": "missed, with an error in a change of 13% (15% among films), against a bar of 10% and 69% for predicting no change", "least_change_taken_as_resolved": "17%"}}, "failed": {"Tauc gap, between like materials": "an error in a change of 29%, against a bar of 9% and 24% for predicting no change"}}, "atoms_in_the_cell": {"Ge": 10, "Se": 62, "Te": 28}, "density_g_per_cm3": 4.806, "youngs_modulus_gpa": 18.421, "mean_coordination": 2.3, "mean_bond_length_angstrom": 2.499, "formation_energy_ev_per_atom": 0.014, "bulk_modulus_gpa": 13.342, "shear_modulus_gpa": 7.253, "failures": [], "structure_from_the_learned_potential": {"cubic_cell_side_angstrom": 14.756, "positions_angstrom": {"Ge": [[2.298, 14.702, 13.93], [9.592, 8.065, 7.303], [13.25, 3.807, 0.056], [10.304, 13.872, 9.088], [12.881, 9.256, 11.955], [2.396, 0.608, 10.893], [11.13, 1.571, 7.639], [0.562, 11.239, 6.75], [13.134, 10.615, 0.465], [14.604, 9.784, 3.524]], "Se": [[10.682, 13.704, 4.661], [9.62, 13.602, 0.567], [2.635, 6.581, 9.337], [12.386, 12.222, 13.634], [10.538, 8.928, 11.553], [10.415, 14.625, 11.366], [3.967, 9.736, 13.562], [7.223, 3.795, 12.142], [14.241, 2.806, 6.14], [2.423, 9.283, 11.849], [11.237, 9.705, 7.891], [14.429, 11.81, 8.749], [8.043, 7.792, 2.281], [11.344, 10.751, 2.091], [9.201, 6.536, 9.155], [10.665, 6.525, 5.818], [4.377, 6.198, 3.16], [8.452, 6.486, 13.34], [2.031, 9.196, 4.242], [13.541, 11.513, 11.697], [8.98, 0.538, 7.66], [6.513, 13.834, 4.499], [5.818, 4.328, 0.886], [1.143, 13.743, 12.094], [13.983, 4.263, 2.32], [6.118, 8.287, 10.858], [14.594, 4.989, 13.287], [8.658, 2.201, 3.624], [13.281, 4.383, 11.455], [11.025, 3.084, 9.538], [12.422, 14.367, 8.078], [1.795, 9.162, 6.576], [0.379, 11.131, 1.633], [0.78, 1.775, 9.644], [9.66, 11.113, 11.544], [13.308, 7.877, 2.954], [10.959, 4.413, 14.554], [13.05, 8.331, 7.239], [3.511, 1.63, 12.762], [4.584, 9.91, 2.08], [2.399, 2.894, 8.28], [9.99, 1.131, 0.03], [2.954, 6.076, 13.392], [13.052, 6.858, 9.083], [7.103, 0.285, 11.379], [4.261, 11.65, 6.887], [1.835, 12.886, 5.552], [3.481, 12.951, 0.317], [6.959, 2.801, 14.255], [13.38, 8.522, 14.166], [8.743, 5.1, 5.9], [11.952, 1.666, 11.173], [7.729, 11.983, 3.566], [0.9, 0.882, 0.915], [14.392, 7.942, 10.668], [13.416, 10.848, 5.251], [3.565, 1.568, 5.203], [4.831, 4.776, 6.726], [7.752, 9.235, 6.493], [3.946, 14.631, 9.293], [5.243, 9.819, 4.281], [8.192, 4.52, 3.692]], "Te": [[3.021, 10.799, 9.892], [13.323, 1.159, 14.642], [8.908, 11.662, 9.157], [1.014, 5.028, 8.072], [10.892, 1.954, 2.348], [5.301, 13.187, 11.117], [5.871, 13.776, 0.531], [11.762, 3.001, 5.552], [9.519, 8.251, 0.053], [7.007, 9.697, 0.804], [5.063, 7.414, 14.04], [9.439, 11.438, 5.326], [7.18, 12.27, 13.38], [3.441, 3.377, 1.155], [5.296, 9.668, 8.695], [6.127, 7.423, 4.608], [5.678, 2.286, 6.367], [5.934, 2.344, 10.422], [0.575, 6.388, 2.315], [11.616, 13.356, 2.33], [6.168, 13.315, 6.945], [0.397, 1.56, 4.06], [10.856, 5.595, 12.253], [14.299, 13.817, 4.696], [3.333, 4.909, 11.161], [4.09, 1.195, 2.716], [2.94, 5.366, 5.181], [6.701, 6.33, 9.432]]}}, "structure_relaxed_by_dft": {"cubic_cell_side_angstrom": 14.701, "positions_angstrom": {"Ge": [[2.097, 14.644, 13.828], [9.531, 8.024, 7.35], [13.452, 3.929, 14.583], [10.4, 13.646, 8.976], [12.875, 9.086, 11.952], [2.196, 0.732, 10.833], [11.085, 1.442, 7.44], [0.342, 11.207, 6.882], [13.229, 10.432, 0.545], [0.118, 9.713, 3.566]], "Se": [[10.38, 13.439, 4.591], [9.292, 12.841, 0.522], [2.656, 6.698, 9.049], [12.435, 12.057, 13.722], [10.524, 8.768, 11.657], [10.407, 14.39, 11.251], [4.24, 9.815, 13.614], [7.087, 4.039, 12.037], [13.909, 2.906, 6.254], [2.336, 9.609, 12.271], [11.189, 9.706, 7.912], [13.868, 11.493, 8.814], [8.279, 7.834, 2.388], [11.489, 10.468, 2.208], [9.1, 6.42, 9.115], [10.534, 6.553, 5.752], [4.686, 6.388, 3.021], [8.467, 6.389, 13.544], [2.289, 9.327, 4.496], [13.526, 11.353, 11.726], [9.001, 0.266, 7.498], [6.192, 13.617, 4.804], [5.899, 4.171, 0.883], [1.008, 13.704, 11.927], [14.342, 4.175, 2.116], [6.147, 8.382, 11.148], [0.018, 5.116, 12.968], [8.537, 2.079, 3.746], [13.246, 4.401, 11.282], [10.857, 2.966, 9.343], [12.49, 14.254, 7.95], [1.696, 9.182, 6.755], [0.606, 10.948, 1.608], [0.627, 1.912, 9.525], [9.717, 11.035, 11.674], [13.663, 7.672, 3.197], [11.148, 4.564, 14.444], [12.928, 8.25, 7.11], [3.265, 1.718, 12.74], [4.686, 10.02, 1.885], [2.283, 2.929, 8.119], [9.16, 0.532, 0.101], [3.15, 6.165, 13.135], [12.975, 6.823, 8.991], [7.134, 0.597, 10.663], [4.196, 11.416, 7.111], [1.662, 13.062, 6.131], [3.365, 12.997, 0.361], [6.912, 2.76, 13.993], [13.479, 8.352, 14.16], [8.453, 5.282, 5.616], [11.807, 1.584, 10.997], [7.498, 11.79, 3.827], [0.513, 0.459, 0.851], [14.39, 7.898, 10.518], [13.417, 10.829, 5.102], [3.683, 1.613, 5.33], [4.972, 4.844, 6.659], [7.594, 9.237, 6.763], [3.661, 14.586, 9.186], [5.373, 10.249, 4.113], [8.184, 4.426, 3.46]], "Te": [[2.948, 11.011, 10.225], [13.213, 1.332, 14.264], [8.925, 11.481, 9.301], [1.032, 5.118, 7.767], [10.46, 1.587, 2.027], [5.275, 13.449, 10.842], [5.687, 13.967, 0.6], [11.511, 2.867, 5.314], [9.704, 8.128, 0.201], [7.273, 9.695, 0.785], [5.465, 7.43, 13.673], [9.406, 11.168, 5.545], [7.145, 12.401, 13.502], [3.488, 3.371, 1.23], [4.892, 9.544, 8.83], [6.152, 7.716, 4.694], [5.863, 2.369, 6.319], [5.778, 2.702, 10.25], [0.949, 6.327, 2.214], [11.503, 13.113, 2.298], [6.125, 13.144, 7.275], [0.489, 1.741, 4.332], [10.963, 5.548, 12.082], [14.476, 13.861, 4.524], [3.336, 5.032, 10.899], [3.885, 1.159, 2.795], [3.201, 5.401, 4.939], [6.618, 6.542, 9.472]]}}, "run_times": ["melt and quench on a learned NEP in LAMMPS, and an anneal on PET-MAD-S 1.6, 6 runs (100 atoms): 1,159 to 1,226 s each on 4 vCPUs (AMD EPYC).", "r²SCAN+rVV10 relaxation in VASP, 6 runs (100 atoms): 661 to 3,558 s each on 16 vCPUs (AMD EPYC, Intel Xeon).", "r²SCAN response to a field in VASP, with no result, 3 runs: 93 to 183 s each on 16 vCPUs (AMD EPYC, Intel Xeon).", "r²SCAN+rVV10 elastic constants in VASP, with no result, 2 runs: 361 to 1,654 s each on 16 vCPUs (AMD EPYC).", "HSE06 levels in VASP, 4 runs (100 atoms): 167 to 298 s each on 16 vCPUs (AMD EPYC, Intel Xeon).", "r²SCAN optical spectrum in VASP, 4 runs (100 atoms): 429 to 989 s each on 16 vCPUs (AMD EPYC, Intel Xeon).", "r²SCAN response to a field in VASP (100 atoms): 2,417 s on 16 vCPUs (AMD EPYC).", "r²SCAN+rVV10 force constants in VASP (100 atoms): 762 s on 16 vCPUs (AMD EPYC).", "r²SCAN+rVV10 elastic constants in VASP, 4 runs (100 atoms): 1,343 to 1,571 s each on 16 vCPUs (AMD EPYC, Intel Xeon)."]}